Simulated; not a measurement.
{"formula": "Ba3VO5", "space_group": "I4/mcm", "property": "phonon spectrum", "method": {"name": "harmonic phonons by finite displacements in r²SCAN+U", "program": "Our DFT code for the forces and phonopy 4.13 for the interpolation, with our own scripts for the force constants and sums", "known_error": "In our tests of r²SCAN, 11 of 136 crystals with a measured structure had an imaginary mode, and in 7 crystals whose lowest mode was at 20i to 73i cm⁻¹, VASP's lay within 9 cm⁻¹ of it."}, "notes": ["Those differ slightly, which adds to the error of any difference between the runs, and can by itself fail a check.", "The force constants are from frozen waves at 4 distinct wavevectors, on a superlattice that is at least 14 Å across.", "The LO–TO splitting is from Born charges and ε∞ found by perturbation theory in our DFT code with PBEsol+U, on the crystal as relaxed in PBEsol+U, with a U of 2.4 eV on V, so the longitudinal modes and the highest frequency are less sure than the rest.", "The optical frequencies at Γ are without the shift of the longitudinal modes.", "The zone's boundary is listed only where a wave doubles the cell.", "The dispersion's lines are in the reciprocal axes of the conventional cell, and run from Γ up to the wave that doubles the primitive cell. A point with * is interpolated, which is least sure for the lowest branches, and can make a real mode imaginary. At ζ = 0 the longitudinal modes have their shift for that direction.", "A negative frequency is an imaginary one.", "Wavevectors q are in the reciprocal axes of the conventional cell.", "The remaining notes are on the crystal's structure and ground state.", "r²SCAN+U can choose the wrong magnetic order, or give one to a crystal that really has none.", "A U can give moments to a compound with one d electron that really has none, as it does the metal SrVO₃, and VO₂, whose ions really pair."], "caution": "Some of these results are doubtful; see the notes after them.", "structure": {"cell": {"a": 7.269, "c": 11.891}, "sites": [["Ba", "4a", 0, 0, 0.25], ["Ba", "8h", 0.1796, 0.6796, 0], ["V", "4b", 0, 0.5, 0.25], ["O", "4c", 0, 0, 0], ["O", "16l", 0.1358, 0.6358, 0.344]], "relaxed_in": "r²SCAN+U (U = 1 eV on V)", "starting_structure": "a calculated one from the Materials Project"}, "values": {"has_imaginary_modes": true, "most_imaginary_frequency_cm-1": -91, "most_imaginary_at": "q = (0, 0, 1)", "highest_frequency_cm-1": 819, "optical_frequencies_at_gamma_cm-1": [-85, -66, 37, 56, 56, 67, 70, 70, 77, 81, 81, 99, 106, 106, 107, 108, 117, 117, 123, 125, 127, 127, 128, 128, 157, 165, 165, 169, 185, 196, 240, 240, 266, 266, 271, 286, 298, 298, 344, 353, 353, 356, 391, 640, 640, 650, 650, 744, 748, 766, 767], "highest_longitudinal_frequency_at_gamma_cm-1": 811, "frequencies_at_zone_boundary_cm-1": {"q = (0, 0, 1)": [-91, 54, 56, 56, 59, 59, 66, 67, 68, 68, 77, 97, 97, 98, 104, 104, 106, 109, 112, 115, 115, 127, 127, 131, 132, 132, 157, 166, 166, 185, 198, 210, 213, 230, 237, 237, 276, 276, 291, 291, 302, 337, 346, 346, 364, 367, 620, 620, 671, 671, 748, 768, 776, 819], "q = (1/2, 1/2, 0)": [-67, -62, 10, 25, 50, 59, 66, 76, 78, 82, 85, 87, 88, 89, 93, 106, 108, 110, 112, 113, 116, 121, 124, 130, 133, 138, 159, 167, 171, 171, 176, 178, 189, 217, 252, 255, 276, 293, 293, 298, 322, 327, 331, 359, 365, 411, 619, 652, 653, 696, 746, 758, 767, 786], "q = (1/2, 0, 1/2)": [-60, -60, 47, 47, 55, 55, 64, 64, 74, 74, 85, 85, 94, 94, 98, 98, 104, 104, 119, 119, 124, 124, 130, 130, 132, 132, 153, 153, 165, 165, 188, 188, 210, 210, 272, 272, 285, 285, 292, 292, 336, 336, 341, 341, 367, 367, 633, 633, 677, 677, 766, 766, 770, 770]}, "dispersion_cm-1": {"(ζ, 0, 0)": {"ζ = 0": [-85, -66, 0, 0, 0, 37, 56, 56, 67, 70, 76, 77, 81, 81, 99, 106, 107, 107, 108, 117, 120, 123, 125, 127, 127, 128, 157, 165, 165, 169, 184, 185, 196, 240, 263, 266, 271, 286, 298, 298, 330, 344, 353, 356, 366, 391, 640, 640, 650, 721, 744, 748, 766, 767], "ζ = 1/2*": [-66, -48, 47, 52, 53, 53, 61, 65, 72, 75, 78, 88, 93, 98, 98, 101, 102, 104, 107, 119, 123, 125, 132, 133, 134, 137, 139, 154, 162, 181, 183, 187, 193, 226, 268, 274, 285, 287, 289, 295, 325, 335, 351, 354, 356, 370, 629, 640, 664, 695, 747, 768, 772, 776], "ζ = 1": [-91, 54, 56, 56, 59, 59, 66, 67, 68, 68, 77, 97, 97, 98, 104, 104, 106, 109, 112, 115, 115, 127, 127, 131, 132, 132, 157, 166, 166, 185, 198, 210, 213, 230, 237, 237, 276, 276, 291, 291, 302, 337, 346, 346, 364, 367, 620, 620, 671, 671, 748, 768, 776, 819]}, "(ζ, ζ, 0)": {"ζ = 0": [-85, -66, 0, 0, 0, 37, 56, 56, 67, 70, 76, 77, 81, 81, 99, 106, 107, 107, 108, 117, 120, 123, 125, 127, 127, 128, 157, 165, 165, 169, 184, 185, 196, 240, 263, 266, 271, 286, 298, 298, 330, 344, 353, 356, 366, 391, 640, 640, 650, 721, 744, 748, 766, 767], "ζ = 1/4*": [-73, -61, -28, 40, 45, 46, 59, 62, 64, 74, 83, 85, 86, 98, 101, 102, 103, 108, 115, 116, 116, 118, 127, 128, 132, 134, 146, 166, 169, 174, 176, 188, 191, 241, 249, 261, 280, 283, 297, 318, 319, 324, 344, 352, 372, 401, 630, 646, 651, 705, 746, 758, 767, 775], "ζ = 1/2": [-67, -62, 10, 25, 50, 59, 66, 76, 78, 82, 85, 87, 88, 89, 93, 106, 108, 110, 112, 113, 116, 121, 124, 130, 133, 138, 159, 167, 171, 171, 176, 178, 189, 217, 252, 255, 276, 293, 293, 298, 322, 327, 331, 359, 365, 411, 619, 652, 653, 696, 746, 758, 767, 786]}, "(0, 0, ζ)": {"ζ = 0": [-85, 0, 0, 0, 37, 56, 56, 67, 69, 70, 70, 77, 81, 81, 99, 106, 106, 107, 108, 117, 117, 123, 125, 127, 127, 128, 128, 158, 165, 165, 185, 196, 240, 240, 266, 266, 270, 271, 286, 298, 298, 345, 353, 353, 356, 391, 640, 640, 650, 650, 748, 766, 767, 811], "ζ = 1/2*": [-88, 38, 38, 46, 59, 59, 61, 67, 70, 70, 71, 87, 88, 88, 98, 104, 104, 108, 110, 119, 119, 124, 124, 127, 131, 131, 140, 166, 166, 178, 187, 192, 238, 238, 248, 256, 270, 270, 293, 296, 296, 341, 350, 350, 361, 379, 626, 626, 664, 664, 748, 767, 772, 816], "ζ = 1": [-91, 54, 56, 56, 59, 59, 66, 67, 68, 68, 77, 97, 97, 98, 104, 104, 106, 109, 112, 115, 115, 127, 127, 131, 132, 132, 157, 166, 166, 185, 198, 210, 213, 230, 237, 237, 276, 276, 291, 291, 302, 337, 346, 346, 364, 367, 620, 620, 671, 671, 748, 768, 776, 819]}}, "density_of_states": {"bin_width_cm-1": 50, "percent_of_modes": [4, 21, 21, 11, 3, 9, 8, 4, 0, 0, 0, 0, 4, 4, 1, 6, 0], "percent_imaginary": 3.5}, "mean_frequency_cm-1": null, "zero_point_energy_meV_per_atom": null, "vibrational_entropy_J_per_K_mol_atoms": null, "isochoric_heat_capacity_J_per_K_mol_atoms": null}, "ground_state": {"method": "r²SCAN+U", "program": "our DFT code", "energy_above_hull_meV_per_atom": 0, "magnetic_order": "antiferromagnetic", "kind_of_order_is_decided_in_this_method": false}, "notes_on_the_results": {"notes": ["There are imaginary modes at 4 of the 4 wavevectors that were calculated. The lowest calculated mode is 91i cm⁻¹ at the zone-boundary point q = (0, 0, 1). It has 84% of its kinetic energy on O and 16% on Ba. O moves furthest. So the crystal would distort at 0 K, unless zero-point motion prevents it. Heat can make such a structure stable, which harmonic phonons can't show.", "The sums over the modes don't count as values, since they need every mode to be real. With every imaginary mode, which is 3.5% of all, taken as a real one of the same size, the sums over the zone give a mean frequency of 245 cm⁻¹, a zero-point energy of 45.6 meV per atom, and at 298 K an entropy of 31.7 and a heat capacity of 21.4 J/(K·mol of atoms). The lowest gap in the spectrum runs from 411 to 619 cm⁻¹.", "The forces are those of its calculated antiferromagnetic order at 0 K.", "The remaining notes are on the crystal's structure and ground state.", "The magnetic order is undecided, since the lowest states are too close to rank with confidence.", "The gap depends on the order: in r²SCAN+U and on the same k-points, another state, with a net moment of 1.0 μB per formula unit, has a gap that is 0.17 eV narrower."]}, "run_times": {"this_property": ["Our DFT code, r²SCAN+U single point, 42 runs (spin-polarised): from 18 s (18 atoms, 128 k-points) to 2.6 min (36 atoms, 64 k-points) on 16 vCPUs (AMD EPYC), summing to 68 min.", "Our DFT code, PBEsol+U single point (18 atoms, 32 k-points, spin-polarised): 17 s on 4 vCPUs (AMD EPYC 9R45).", "Our DFT code, PBEsol+U search for the lowest filling of the orbitals, 2 runs (18 atoms, 2×2×2 k-mesh, spin-polarised, light settings): 4 to 22 s each on 4 vCPUs (AMD EPYC).", "Our DFT code, PBEsol+U single point, 4 runs (18 atoms, spin-polarised): from 7 s (16 k-points, light settings) to 60 s (128 k-points) on 4 vCPUs (Intel Xeon), summing to 95 s.", "Our DFT code, PBEsol+U relaxation (18 atoms, 75 k-points, spin-polarised, 6 steps): 47 s on 4 vCPUs (Intel Xeon 6975P-C).", "Our DFT code, PBEsol+U single point with band energies (18 atoms, 128 k-points, bands at 62 k-points, spin-polarised): 28 s on 16 vCPUs (AMD EPYC).", "Our DFT code, PBEsol+U single point with band energies (18 atoms, 128 k-points, bands at 19 k-points, spin-polarised): 50 s on 4 vCPUs (Intel Xeon Platinum 8259CL).", "Our DFT code, PBEsol+U DFPT permittivity and Born charges with their ground state (18 atoms, 75 k-points, 144-point k-mesh for the field's response in a reduced basis, spin-polarised): 2.7 min on one H100 GPU.", "phonopy, phonon spectrum and thermal properties from given force constants (18 atoms): 4 s on 4 vCPUs (AMD EPYC).", "phonopy, phonon density of states from given force constants (18 atoms): 3 s on 4 vCPUs (AMD EPYC).", "phonopy, phonon dispersion from given force constants (18 atoms): 2 s on 4 vCPUs (AMD EPYC).", "Together these used 18 vCPU-hours and 2.7 min of an H100."]}}